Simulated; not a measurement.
{"property": "core-level binding energies and their shifts (XPS)", "surface": "bare C54-TiSi₂(001)", "species": "SiHCl3 (trichlorosilane), adsorbed whole. 2 of its Cl are each bonded to 1 Ti of the surface.", "structure_from": "r²SCAN+rVV10 in our DFT code relaxed it, after a search with a learned potential. It's the lowest structure found in which the adsorbate stays whole, but the search also met a lower product of a reaction. In that functional it lies at -0.80 eV from the clean slab and the free adsorbate.", "series": ["Core levels after adsorption of the chlorosilanes on bare C54-TiSi₂(001), changing the number of Cl", "Core levels after adsorption of SiHCl3 on bare silicides and aluminides, changing the compound"], "slab": "The slab was cut from the bulk crystal, with 4 atomic layers. The lowest 2 are held at the bulk's places. Here its cell has 32 Ti, 65 Si, H and 3 Cl in all, on 1.57 nm², which makes 0.64 of the added species per nm². This four-layer slab takes a slight (2×1) distortion, which is calculated and not a measured one. The clean face is metastable, as a rearranged form of a slab of 96 atoms lies about 1.1 eV lower in r²SCAN+rVV10.", "definition": "A binding energy is the energy that takes one electron out of that atom's core shell, with the other electrons relaxed and the nuclei held, as in the main line of an X-ray photoelectron spectrum (XPS). It counts from the Fermi level. For a shift from a gas, the clean face's work function is added. A shift is this line less the other, so that a positive one is a higher binding energy. Its initial-state part is the change in the depth of the shell's Kohn–Sham level without a hole, and its final-state part is the rest, which is negative where the hole is better screened. Satellites, multiplets and vibrations are left out.", "method": "Plane-wave PAW DFT in VASP 6.6.1, in r²SCAN, RPBE and PBEsol, all on that one structure, with a cutoff of 450 eV, real-space projectors, Gaussian smearing of 0.15 eV, a Γ-centred 3×3 mesh, and the Coulomb kernel cut off across the vacuum. The PAW files are Ti_sv, Si_GW, H and Cl_GW. Each energy is the difference of two self-consistent total energies, with and without the hole (ΔSCF). The hole is spherical and has no spin, and the rest of the core is frozen. The runs have no spin. The electron goes to the Fermi level. Our own classical correction, for a charge and its mirror image with the calculated dipole, takes out the repulsion of the hole's periodic images. Charges are Bader's, from critic2, and count the hole's own. They're only a rough guide to a shift, since a hole makes its atom's basin swell, and the border between two atoms of one element moves easily. So a species' gain of Bader electrons overstates what the hole draws from the slab, most of all where its atom is bonded to the surface. A bond here is a distance within about 0.4 Å of the sum of two covalent radii.", "scale": "The calculation gives only differences, so each functional is made to match one measured line of each element, which no shift depends on: Si 2p3/2 at 107.1 eV in SiH4 gas (our estimate from the 107.3 eV that Ozaki et al., 2016 give for Si 2p, which we take for the doublet's centre); Cl 2p3/2 at 207.39 eV in HCl gas (as given by Beach, 1985); Ti 2p3/2 at 453.8 eV from the Fermi level in titanium (as given by the X-Ray Data Booklet).", "known_errors": "Our lab check was on faces of metals, clean and with atoms or small molecules. r²SCAN missed 19 measured shifts of the substrate's own top atoms by 0.07 eV on average, or 20% of their mean size (RPBE by 0.06 eV and PBEsol by 0.06 eV), and by 0.1 at most, and had the right sign in 15 of the 15 of 0.2 eV or more. It missed 34 binding energies by 0.20 eV on average, or 0.05% (RPBE by 0.26 eV and PBEsol by 0.27 eV), and by 0.7 at most. In a change of those from one species or surface to another it missed by 0.29 eV, or 23% of the changes' mean size. That met our own marks. It had no case like this one, with such a species on this sort of substrate, so these values' errors may be larger. The scale of Ti is set in a metallic crystal, and carries over to other materials less well. On such scales r²SCAN's binding energies of gases were off from measurements by -0.1 to +0.1 eV for Sn, -1.2 to -0.3 eV for Ti, -1.1 to -0.3 eV for Cr, +0.3 to +0.4 eV for Fe and +0.2 to +0.9 eV for Co (at most 0.3%), and no other element was tested. A distance between such a line and another element's has that error too, and shifts between like compounds should be surer. On the molecules by which we chose the PAW files, r²SCAN's shifts differed on average from those of all-electron PySCF, whose whole core relaxes, by 0.18 eV for Si (7%; 6 molecules; 0.11 eV in the final-state part alone), 0.09 eV for Cl (3%; 7 molecules; 0.03 eV in the final-state part alone) and 0.09 eV for Ti (3%; 3 molecules; 0.10 eV in the final-state part alone). In tests on Al, Cu or Ru, a line moved by 0.02 eV on average and 0.07 at most with the holes twice as far apart, at the same coverage (6 holes, in PBEsol); by 0.01 eV on average and 0.02 at most with a finer k-mesh (6 holes, in PBEsol); by 0.04 eV on average and 0.14 at most with a cutoff of 600 eV and exact projectors (6 holes, in r²SCAN). At the top of a tall species the holes' distance moved one by 0.11 eV. No thicker slab of a metal was tested. No shift of a surface species from a free molecule was checked against measurements, and such a one also has the error of the face's vacuum level. The lines are for this coverage, and include the field of the species in the other cells. In three PBEsol tests outside metals, a quarter of the coverage moved a line by 0.14 to 0.37 eV, or 14 to 27% of the species' change to the vacuum level. A line also depends on its structure: bonds 0.02 Å shorter moved one molecule's Hf 4f by 0.22 eV.", "substrate": {"about": "Its own lines are of a hole in a supercell of 108 atoms of the bulk crystal, at the slab's calculated lattice. The scales' crystals have lattices of their own, so even a pure metal's line can differ a little from the one that sets its scale.", "binding_energy_eV": {"Ti 2p3/2": {"r²SCAN": 453.35, "RPBE": 453.39, "PBEsol": 453.36}, "Si 2p3/2": {"r²SCAN": 98.97, "RPBE": 99.08, "PBEsol": 99.16}}, "clean_face's_work_function_eV": {"r²SCAN": 3.76, "RPBE": 3.66, "PBEsol": 3.84}, "work_function_with_the_species_in_r²SCAN_eV": 3.53}, "lines": [{"line": "Si 2p3/2", "atom": "Si1", "which_is": "Si in SiHCl3, bonded to H and 3 Cl", "atoms_like_it_with_itself": 1, "bond_lengths_ang": {"H": [1.46], "Cl": [2.03, 2.07, 2.07]}, "height_over_the_clean_face's_outermost_heavy_atom_ang": 3.2, "binding_energy_eV": {"r²SCAN": 103.24, "RPBE": 102.97, "PBEsol": 102.95}, "shifts": [{"from": "the substrate's own line", "eV": {"r²SCAN": 4.27, "RPBE": 3.89, "PBEsol": 3.8}, "initial-state_part_in_r²SCAN_eV": 3.89, "final-state_part_in_r²SCAN_eV": 0.38}, {"from": "free SiHCl3's Si bonded to H and 3 Cl", "eV": {"r²SCAN": -2.54, "RPBE": -2.69, "PBEsol": -2.58}, "initial-state_part_in_r²SCAN_eV": 0.7, "final-state_part_in_r²SCAN_eV": -3.24}], "in_r²SCAN": {"bader_charge_without_and_with_the_hole_e": [2.77, 1.69], "species'_gain_of_bader_electrons_with_the_hole": 1.01, "correction_for_the_hole's_images_already_included_eV": 0.0}}, {"line": "Cl 2p3/2", "atom": "Cl2", "which_is": "Cl in SiHCl3, bonded to Si, and to Ti of the surface", "atoms_like_it_with_itself": 2, "bond_lengths_ang": {"Si": [2.07], "surface Ti": [2.77]}, "height_over_the_clean_face's_outermost_heavy_atom_ang": 2.7, "binding_energy_eV": {"r²SCAN": 201.13, "RPBE": 200.95, "PBEsol": 200.94}, "shifts": [{"from": "free SiHCl3's Cl bonded to Si", "eV": {"r²SCAN": -1.71, "RPBE": -1.9, "PBEsol": -1.8}, "initial-state_part_in_r²SCAN_eV": 1.01, "final-state_part_in_r²SCAN_eV": -2.72}], "in_r²SCAN": {"bader_charge_without_and_with_the_hole_e": [-0.77, -0.17], "species'_gain_of_bader_electrons_with_the_hole": 0.69, "correction_for_the_hole's_images_already_included_eV": -0.01}}, {"line": "Cl 2p3/2", "atom": "Cl3", "which_is": "Cl in SiHCl3, bonded to Si", "atoms_like_it_with_itself": 1, "bond_lengths_ang": {"Si": [2.03]}, "height_over_the_clean_face's_outermost_heavy_atom_ang": 5.3, "doubt": "The hole draws much of an electron from the slab, although it lies over 4 Å above the surface. That state may be weak in a spectrum, whose main line would then lie higher.", "binding_energy_eV": {"r²SCAN": 201.21, "RPBE": 201.02, "PBEsol": 200.97}, "shifts": [{"from": "free SiHCl3's Cl bonded to Si", "eV": {"r²SCAN": -1.63, "RPBE": -1.83, "PBEsol": -1.78}, "initial-state_part_in_r²SCAN_eV": 0.52, "final-state_part_in_r²SCAN_eV": -2.15}], "in_r²SCAN": {"bader_charge_without_and_with_the_hole_e": [-0.73, -0.12], "species'_gain_of_bader_electrons_with_the_hole": 0.77, "correction_for_the_hole's_images_already_included_eV": -0.07}}, {"line": "Ti 2p3/2", "atom": "Ti4", "which_is": "surface Ti bonded to 8 Si, and to Cl of the species", "atoms_like_it_with_itself": 2, "bond_lengths_ang": {"Si": "2.54 to 2.84", "species Cl": [2.77]}, "height_over_the_clean_face's_outermost_heavy_atom_ang": 0.0, "binding_energy_eV": {"r²SCAN": 453.85, "RPBE": 453.85, "PBEsol": 453.83}, "shifts": [{"from": "the substrate's own line", "eV": {"r²SCAN": 0.5, "RPBE": 0.46, "PBEsol": 0.47}, "initial-state_part_in_r²SCAN_eV": 0.87, "final-state_part_in_r²SCAN_eV": -0.37}], "in_r²SCAN": {"bader_charge_without_and_with_the_hole_e": [1.25, 0.84], "correction_for_the_hole's_images_already_included_eV": 0.0}}], "agreement_of_the_functionals": {"shifts_whose_sign_they_agree_on": 5, "shifts_whose_sign_they_disagree_on": 0, "their_mean_span": "0.21 eV, or 10% of the shifts' mean size"}, "clean_face's_top_atoms'_binding_energies_in_r²SCAN_eV": ["Si bonded to 2 Si and 4 Ti, 0.1 Å deep: 99.04", "Ti bonded to 8 Si, 0.1 Å deep: 453.74", "Ti bonded to 10 Si, 2.2 Å deep: 453.35", "Ti bonded to 10 Si, 2.1 Å deep: 453.68", "Si bonded to 2 Si and 5 Ti, 2.2 Å deep: 99.11"], "structure": {"about": "In Å, with z along the outward normal. The atoms with lines are numbered, and the rest of the species and the slab's nearest atoms follow.", "cell_ang": [[12.547, 0.0, 0.0], [-1.763, 12.492, 0.0], [0.0, 0.0, 22.0]], "atoms": ["Si1 0.00 0.00 0.00", "Cl2 1.25 1.55 -0.56", "Cl3 0.00 0.00 2.03", "Ti4 1.84 1.62 -3.26", "H 0.48 -1.27 -0.54", "Cl -1.97 0.32 -0.56", "Si 1.48 2.96 -5.39", "Si 2.42 0.33 -5.42", "Si 2.76 -0.83 -3.30", "Si 3.75 3.56 -3.23", "Ti -2.39 0.03 -3.25", "Si -0.81 2.40 -3.38", "Si 4.61 1.20 -3.24", "Si 1.04 4.35 -3.23", "Si 0.24 -0.72 -3.36", "Ti -0.28 0.83 -5.36", "Ti 4.21 2.39 -5.45", "Ti 1.15 -3.14 -3.32"]}, "run_times": ["the ground state of a slab in VASP, in PBEsol and then RPBE and then r²SCAN (101 atoms): 2,045 s on 16 vCPUs (AMD EPYC).", "a core hole of a slab in VASP, in PBEsol and then RPBE and then r²SCAN, 4 runs (101 atoms): 3,292 to 3,670 s each on 16 vCPUs (AMD EPYC, Intel Xeon)."]}